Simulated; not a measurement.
{"formula": "Zr5Fe4Zn", "space_group": "P4/mmm", "property": "altermagnetism and spin splitting", "method": {"name": "r²SCAN", "program": "dft", "known_error": "Its classing of a given order agreed with a second analysis for all 137 antiferromagnets in our tests, so it is as sure as the calculated order and structure."}, "notes": ["The remaining notes are on the crystal's structure and ground state.", "r²SCAN puts the magnetic metals Cr, Fe and Co too low in energy beside many of their compounds, so one that has been made can seem unstable, most of all where that element is among its competing phases.", "r²SCAN can give a metal moments that are too large, or that the real one lacks, and can choose the wrong order."], "structure": {"cell": {"a": 3.229, "c": 16.031}, "sites": [["Zr", "1a", 0, 0, 0], ["Zr", "2g", 0, 0, 0.1953], ["Zr", "2g", 0, 0, 0.3901], ["Fe", "2h", 0.5, 0.5, 0.0981], ["Fe", "2h", 0.5, 0.5, 0.296], ["Zn", "1d", 0.5, 0.5, 0.5]], "relaxed_in": "r²SCAN", "starting_structure": "a calculated one from the Alexandria database"}, "values": {"is_altermagnet": false, "largest_spin_moment_within_a_sphere_μB": 1.62}, "ground_state": {"method": "r²SCAN", "program": "dft", "energy_above_hull_meV_per_atom": 95, "magnetic_order": "antiferromagnetic"}, "notes_on_the_results": {"notes": ["In the calculated order, spins are opposed in all of the Fe1–Fe1 pairs at 3.15 Å and in all of the Fe1–Fe2 pairs at 3.17 Å. An element's sites are numbered as they come in the structure. The real crystal's pattern can be another.", "It isn't an altermagnet, since an inversion takes one spin's atoms to the other's, which makes the two spins' bands the same at every k-point. None of the orders that were searched is one."]}}